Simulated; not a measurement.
{"formula": "CrNiRh2", "space_group": "P4/mmm", "property": "magnetic ground state among collinear orders", "method": {"name": "r²SCAN", "program": "dft", "known_error": "On metals of V to Ni other than oxides and halides in our tests, it told rightly whether a magnet has a net moment or is an antiferromagnet in 82 of 96, made strong magnets' net moments 14% too large on average, and gave moments to 13 of 22 that have no magnetic order. Its competing phases and elements may have used any of our builds. Put on one zero, their energies agreed within 0.13 meV per atom in nine of ten, but about one magnetic run in fifty ended in another state."}, "notes": ["The moments are spins alone, and a site's is that within a sphere whose radius is about 0.4 of its atom's shortest bond.", "The polarisation is averaged over about 0.1 eV.", "Moments that are too large can reverse the polarisation's sign, as they do in iron.", "r²SCAN puts the magnetic metals Cr, Fe and Co too low in energy beside many of their compounds, so one that has been made can seem unstable, most of all where that element is among its competing phases.", "In our tests r²SCAN made most magnetic metals' net moments too large, a few by over half. A weak moment can be several times too large, and even a large one may not be real."], "caution": "Some of these results are doubtful; see the notes after them.", "values": {"magnetic_order": "ferrimagnetic", "kind_of_order_is_decided_in_this_method": true, "net_moment_μB_per_formula_unit": 0.76, "magnetisation_T": 0.17, "site_moments_μB": {"Cr": 2.67, "Ni": -0.89, "Rh": -0.62}, "spin_polarisation_at_fermi_level_percent": 55, "list_of_orders": [{"order": "parallel spins on Cr with Ni and Rh opposed", "energy_meV_per_magnetic_atom": 0}, {"order": "spins opposed in all of the Cr–Cr pairs at 3.62 Å and all at 3.77 Å", "energy_meV_per_magnetic_atom": 33}, {"order": "spins opposed in half of the Cr–Cr pairs at 3.62 Å and none at 3.77 Å", "energy_meV_per_magnetic_atom": 54}, {"order": "spins opposed in all of the Cr–Cr pairs at 3.62 Å and none at 3.77 Å", "energy_meV_per_magnetic_atom": 60}]}, "structure": {"cell": {"a": 3.768, "c": 3.622}, "sites": [["Cr", "1a", 0, 0, 0], ["Ni", "1c", 0.5, 0.5, 0], ["Rh", "2e", 0, 0.5, 0.5]], "relaxed_in": "r²SCAN", "starting_structure": "a calculated one, made by putting other elements into a structure from the Materials Project or the Crystallography Open Database and relaxing it with the learned potential PET-OMat"}, "ground_state": {"method": "r²SCAN", "program": "dft", "energy_above_hull_meV_per_atom": 28}, "notes_on_the_results": {"notes": ["By their coarse meshes of k-points, the list's energies can be several meV off.", "Spins are opposed in all of the Cr–Ni pairs at 2.66 Å and in none of the Cr–Cr pairs at 3.62 Å.", "This is the lowest state found from nine collinear starts. The list's distances and energies, per Cr or Ni atom, are from rougher runs with fewer k-points, on the structure relaxed from parallel spins. With the two compared states relaxed and with the full k-points, the best other state whose large spins aren't parallel lies 28 meV per Cr or Ni atom higher. The list leaves out further states, from +101 up."]}}